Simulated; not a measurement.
{"formula": "BaMgPdSn2", "space_group": "P4/nmm", "property": "relaxed structure and formation energy", "method": {"name": "r²SCAN", "program": "dft", "known_error": "On alloys and other crystals with few anions or none in our tests, it missed measured formation enthalpies by 0.05 eV per atom and volumes by 1.5% on average. Its competing phases and elements may have used any of our builds. Put on one zero, their energies agreed within 0.13 meV per atom in nine of ten, but about one magnetic run in fifty ended in another state."}, "notes": ["A learned potential took the relaxation's first steps, and DFT finished it. No distortion of lower symmetry was looked for, except any that an order of spins or orbitals brings, so the crystal may be unstable against one.", "The values with spin–orbit coupling rest on a further run, with no atom moved. All the others leave it out.", "The hull is built from a list of measured and predicted phases of these elements, in the same method. Most of those were relaxed by a learned potential and then loosely by DFT, which in a few left the potential's cell as it was.", "In our tests the cohesive energies of 22 transition metals missed by 0.4 eV per atom on average, and a compound carries its elements' errors in proportion.", "The states at the Fermi level are averaged over about 0.1 eV.", "A label such as Sn1 counts that element's sites, in the structure's order.", "Our list of phases has no other structure of this formula, so none was compared.", "r²SCAN puts grey tin, the reference for Sn, about 0.1 eV per atom too far below white tin, the metal (against the real difference in Mehl et al., arXiv:2010.07168). So a metal's formation energy can be about 0.1 eV too high for each Sn atom, as our fit to measured intermetallics also finds, with a wide scatter. That changes its energy above the hull only where elemental Sn is a competing phase."], "structure": {"origin_choice": 2, "cell": {"a": 4.781, "c": 11.684}, "sites": [["Ba", "2c", 0.25, 0.25, 0.2625], ["Mg", "2a", 0.75, 0.25, 0], ["Pd", "2c", 0.25, 0.25, 0.615], ["Sn", "2b", 0.75, 0.25, 0.5], ["Sn", "2c", 0.25, 0.25, 0.8488]], "relaxed_in": "r²SCAN", "before_relaxation": {"source": "a calculated one from the Open Quantum Materials Database", "space_group": "P4/nmm", "origin_choice": 2, "cell": {"a": 4.801, "c": 11.732}, "sites": [["Ba", "2c", 0.25, 0.25, 0.2613], ["Mg", "2a", 0.75, 0.25, 0], ["Pd", "2c", 0.25, 0.25, 0.6166], ["Sn", "2b", 0.75, 0.25, 0.5], ["Sn", "2c", 0.25, 0.25, 0.8491]]}}, "values": {"formation_energy_eV_per_atom": -0.679, "energy_above_hull_meV_per_atom": 25, "cohesive_energy_eV_per_atom": 3.55, "band_gap_eV": 0.0, "states_at_fermi_level_per_eV_per_atom": 0.42, "unenhanced_sommerfeld_coefficient_mJ_per_K2_per_mol_of_atoms": 0.99, "density_g_per_cm3": 6.29, "volume_Å3_per_atom": 26.71, "magnetic_order": "none", "formation_energy_with_spin_orbit_eV_per_atom": -0.679, "band_gap_with_spin_orbit_eV": 0.0, "states_at_fermi_level_with_spin_orbit_per_eV_per_atom": 0.43, "dimensions_of_bonding": 3, "is_polar": false, "nearest_neighbours_Å": {"Pd–Sn": 2.73, "Mg–Sn": 2.97, "Ba–Sn": 3.62}, "neighbours": {"Ba": "8 Sn (4 at 3.62 and 4 at 3.66 Å), 4 Pd at 3.67 Å and 4 Mg at 3.89 Å", "Mg": "4 Sn at 2.97 Å, 4 Mg at 3.38 Å and 4 Ba at 3.89 Å", "Pd": "5 Sn (1 at 2.73 and 4 at 2.74 Å) and 4 Ba at 3.67 Å", "Sn1": "4 Pd at 2.74 Å, 4 Sn at 3.38 Å and 4 Ba at 3.66 Å", "Sn2": "1 Pd at 2.73 Å, 4 Mg at 2.97 Å and 4 Ba at 3.62 Å"}, "lowest_mixture_of_other_formulas": [{"formula": "BaSn2", "space_group": "P-3m1", "share_of_atoms": 0.6, "formation_energy_eV_per_atom": -0.696, "structure_is_from": "the Materials Project"}, {"formula": "MgPd", "space_group": "Pm-3m", "share_of_atoms": 0.4, "formation_energy_eV_per_atom": -0.717, "structure_is_from": "the Materials Project"}], "energy_above_that_mixture_meV_per_atom": 25}, "notes_on_the_results": {"notes": ["The formation energy is relative to bcc Ba, hcp Mg, fcc Pd (ferromagnetic in r²SCAN, unlike the real metal; the moments lower that metal by about 10 meV per Pd atom) and grey Sn.", "No lower state came from starting with parallel or opposed spins."]}, "run_times": {"relaxation_and_ground_state": ["The learned potential PET-MAD, first guess at the structure, which DFT may not use (10 atoms): 10 s on 4 vCPUs (AMD EPYC).", "r²SCAN single point, 6 runs (10 atoms): from 7 s (32 k-points, spin-polarised) to 25 s (128 k-points, spin-polarised, light settings) on 4 vCPUs (AMD EPYC), summing to 1.7 min.", "r²SCAN single point, 4 runs (20 atoms, 64 k-points, spin-polarised, light settings): 9 to 17 s each on 16 vCPUs (AMD EPYC), summing to 54 s.", "r²SCAN relaxation (10 atoms, 144 k-points, 5 steps): 10 s on 16 vCPUs (AMD EPYC).", "r²SCAN single point with band energies (10 atoms, 192 k-points, bands at 104 k-points): 11 s on 16 vCPUs (AMD EPYC).", "r²SCAN single point with density of states (10 atoms, 72 k-points, 576-point k-mesh for the density of states): 38 s on 4 vCPUs (AMD EPYC).", "r²SCAN+SOC single point with density of states (10 atoms, 72 k-points, 576-point k-mesh for the density of states): 16 s on 16 vCPUs (AMD EPYC).", "Together these used 34 vCPU-minutes."]}}